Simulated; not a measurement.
{"formula": "AlPSe2S2", "space_group": "P222", "property": "lattice thermal conductivity", "of": {"temperature_K": 300}, "method": {"name": "harmonic phonons by finite displacements in r²SCAN+rVV10", "program": "Our DFT code for the forces and phonopy 4.13 for the interpolation, with our own scripts for the force constants and sums", "known_error": "In our tests of r²SCAN, 11 of 136 crystals with a measured structure had an imaginary mode, and in 7 crystals whose lowest mode was at 20i to 73i cm⁻¹, VASP's lay within 9 cm⁻¹ of it."}, "notes": ["Wavevectors q are in the reciprocal axes of the conventional cell.", "The remaining notes are on the crystal's structure and ground state.", "The gap in r²SCAN+rVV10 is typically 20 to 30% too narrow, by our tests."], "caution": "The crystal's structure or ground state is in some doubt; see the notes after the results.", "structure": {"cell": {"a": 5.672, "b": 5.939, "c": 9.637}, "sites": [["Al", "1a", 0, 0, 0], ["Al", "1f", 0.5, 0, 0.5], ["P", "1b", 0.5, 0, 0], ["P", "1h", 0.5, 0.5, 0.5], ["Se", "4u", 0.275, 0.2716, 0.3749], ["S", "4u", 0.2748, 0.1989, 0.8847]], "relaxed_in": "r²SCAN+rVV10", "starting_structure": "a calculated one, made by putting other elements into a structure from the Materials Project or the Crystallography Open Database and relaxing it with the learned potential PET-OMat"}, "values": {"conductivity_W_per_m_K": null}, "ground_state": {"method": "r²SCAN+rVV10", "program": "our DFT code", "energy_above_hull_meV_per_atom": 35, "magnetic_order": "none"}, "notes_on_the_results": {"notes": ["No conductivity was calculated, since the Boltzmann equation needs every phonon to be real.", "There are imaginary modes at 2 of the 8 wavevectors that were calculated. The lowest calculated mode is 15i cm⁻¹ at q = (0, 1/2, 0). It has 67% of its kinetic energy on S, 14% on Se and 10% on P. S moves furthest. So the crystal would probably distort at 0 K, unless zero-point motion prevents it. Heat can make such a structure stable, which harmonic phonons can't show.", "The remaining notes are on the crystal's structure and ground state.", "The crystal's relaxation moved far from the starting structure."]}, "run_times": {"this_property": ["Our DFT code, r²SCAN+rVV10 single point (12 atoms, 96 k-points): 32 s on 4 vCPUs (AMD EPYC).", "Our DFT code, r²SCAN+rVV10 single point, 90 runs: from 10 s (12 atoms, 96 k-points) to 32 s (24 atoms, 48 k-points) on 16 vCPUs (AMD EPYC), summing to 27 min.", "Our DFT code, r²SCAN DFPT permittivity and Born charges with their ground state (12 atoms, 48 k-points, further k-points of its own for the field's response): 46 s on 4 vCPUs (Intel Xeon 6975P-C).", "phonopy, phonon spectrum and thermal properties from given force constants (12 atoms): 2 s on 4 vCPUs (AMD EPYC).", "phonopy, phonon density of states from given force constants (12 atoms): 2 s on 4 vCPUs (AMD EPYC).", "Together these used 7.4 vCPU-hours."]}}